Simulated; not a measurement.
{"formula": "LiGdPt4", "space_group": "F-43m", "property": "Mössbauer parameters", "of": {"nucleus": "155Gd"}, "method": {"name": "r²SCAN", "program": "dft", "known_error": "In our tests its isomer shifts missed 17 measured ones by 0.02 mm/s on average, of a range of 0.7."}, "notes": ["The parameters are for atoms at rest. Velocities are for the γ ray of 86.5 keV.", "The isomer shift is against a source in SmPd₃, from the density at the nucleus by a straight line that is fitted to the measured shifts of 17 sites. Thirteen of those sites are in closely related silicides, and none is in an oxide.", "The values leave out spin–orbit coupling.", "The remaining notes are on the crystal's structure and ground state.", "r²SCAN can choose the wrong magnetic order in a metal."], "values": {"sites": {"Gd": {"isomer_shift_mm_per_s": 0.42, "quadrupole_coupling_mm_per_s": 0}}}, "structure": {"cell": {"a": 7.53}, "sites": [["Li", "4a", 0, 0, 0], ["Gd", "4c", 0.25, 0.25, 0.25], ["Pt", "16e", 0.6255, 0.6255, 0.6255]], "relaxed_in": "r²SCAN", "starting_structure": "a calculated one from the Open Quantum Materials Database"}, "ground_state": {"method": "r²SCAN", "program": "dft", "energy_above_hull_meV_per_atom": 0, "magnetic_order": "ferromagnetic"}, "notes_on_the_results": {"notes": ["No hyperfine field is given, since in our tests at Eu and Gd its contact part was 3 to 8 times the whole measured field."]}, "run_times": {"this_property": ["r²SCAN single point with electric field gradients (6 atoms, 16×16×16 k-mesh, spin-polarised): 64 s on 16 vCPUs (Intel Xeon).", "r²SCAN single point with electric field gradients (6 atoms, 12×12×12 k-mesh, spin-polarised): 2.5 min on 4 vCPUs (Intel Xeon).", "Together these used 27 vCPU-minutes."]}}